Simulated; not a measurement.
{"formula": "Co0.5Zn0.5TiO3", "space_group": "R-3", "property": "random alloy", "of": {"alloy": "Co1-xZnxTiO3", "x": 0.5}, "method": {"name": "r²SCAN+U (U = 2.3 eV on Co and 1.4 eV on Ti) on a special quasirandom cell of 80 atoms, at 0 K and without the entropy of mixing; the gap is HSE06's without spin–orbit coupling, from that cell's highest filled level to its lowest empty one", "program": "The DFT code, and icet 4.0 for the arrangement", "known_error": "In our tests on 44 magnetic insulators of 3d metals, HSE06 missed the measured gap, mostly an edge of absorption, by 0.7 eV on average, and was usually too wide."}, "notes": ["The gap is that of one small arrangement, whose outermost levels may lie on a few atoms, so it can differ in a larger cell.", "r²SCAN+U can choose the wrong magnetic order for an end member, or give one to a crystal that really has none.", "The distances are means over each shared site's 6 nearest atoms.", "The formation energy is relative to Co's fitted energy, hcp Zn, Ti's fitted energy and O₂'s fitted energy."], "structure": {"cell": {"a": 5.08, "c": 13.88}, "sites": [[{"Co": 0.5, "Zn": 0.5}, "6c", 0, 0, 0.141], ["Ti", "6c", 0, 0, 0.3541], ["O", "18f", 0.0176, 0.3711, 0.9209]], "relaxed_in": "r²SCAN+U", "starting_structure": "one between the relaxed CoTiO3 and ZnTiO3, both begun in the structure of CoTiO3, which is a measured one from the Crystallography Open Database"}, "values": {"band_gap_eV": 3.72, "mixing_energy_meV_per_atom": 0.7, "interaction_parameter_eV_per_shared_site": 0.014, "formation_energy_eV_per_atom": -2.586, "net_spin_moment_μB_per_atom": 0.0, "mean_sizes_of_spin_moments_in_atomic_spheres_μB": {"Co": 2.59}, "density_g_per_cm3": 5.07, "volume_Å3_per_atom": 10.34, "volume_above_vegards_law_percent": 0.0, "mean_nearest_neighbour_distances_Å": {"Co–O": 2.12, "Zn–O": 2.13}}, "ground_state": {"method": "r²SCAN+U", "program": "dft", "energy_above_hull_meV_per_atom": 7}, "notes_on_the_results": {"notes": ["Among measured and predicted phases the hull is of Zn2Ti3O8 (P4_332) and Co2TiO4 (P4_322), and lies 6 meV per atom below the end members in this structure, from which the mixing energy is taken.", "The cell's spins were started in the antiferromagnetic order that was found for CoTiO3, with its ions' orbitals filled as in the end members. No other start was tried, so a lower state may exist, and a real alloy's spins may be disordered. The mixing energy is taken from each end member's own lowest state, which for ZnTiO3 has no moments.", "The structure is the supercell's average, in CoTiO3's symmetry, and the atoms lie up to 0.03 Å from its sites. A learned potential took the relaxation's first steps, and DFT finished it."]}, "run_times": {"this_property": ["r²SCAN+U single point, 12 runs: from 6 s (10 atoms, 98 k-points, spin-polarised) to 9 s (20 atoms, 49 k-points, spin-polarised, light settings) on 4 vCPUs (AMD EPYC), summing to 85 s.", "r²SCAN+U single point, 7 runs (spin-polarised): from 7 s (10 atoms, 432 k-points) to 12 s (10 atoms, 8×8×8 k-mesh) on 16 vCPUs (AMD EPYC), summing to 69 s.", "r²SCAN+U search for the lowest filling of the orbitals, 2 runs (spin-polarised, light settings): 7 s (20 atoms, 16 k-points) and 20 s (10 atoms, 3×3×3 k-mesh) on 4 vCPUs (AMD EPYC).", "r²SCAN+U relaxation (10 atoms, 98 k-points, spin-polarised, 6 steps): 7 s on 16 vCPUs (AMD EPYC).", "r²SCAN+U single point with band energies, 2 runs (20 atoms, 256 k-points, spin-polarised): 10 s (bands at 14 k-points) and 11 s (bands at 46 k-points) on 16 vCPUs (AMD EPYC).", "The learned potential PET-MAD, first guess at the structure, which DFT may not use (10 atoms): 15 s on 4 vCPUs (AMD EPYC).", "r²SCAN+U single point, 2 runs (10 atoms): 9 s (98 k-points, spin-polarised) and 11 s (432 k-points) on 4 vCPUs (AMD EPYC).", "r²SCAN+U single point, 2 runs (spin-polarised): 1.9 min (40 atoms, 96 k-points) and 4.5 min (80 atoms, 48 k-points) on 16 vCPUs (AMD EPYC).", "r²SCAN+U relaxation (10 atoms, 98 k-points, 6 steps): 11 s on 4 vCPUs (AMD EPYC).", "r²SCAN+U relaxation (80 atoms, 3×3×3 k-mesh, spin-polarised, 5 steps): 3.9 min on 16 vCPUs (AMD EPYC).", "r²SCAN+U single point with band energies, 3 runs (10 atoms, 432 k-points): from 12 s (bands at 31 k-points) to 18 s (bands at 91 k-points) on 4 vCPUs (AMD EPYC), summing to 44 s.", "r²SCAN+U single point with band energies, 2 runs (40 atoms, 96 k-points, spin-polarised): 2.0 min (bands at 29 k-points) and 2.6 min (bands at 68 k-points) on 16 vCPUs (AMD EPYC).", "The learned potential PET-OMat, relaxations of the shaken end members, with the choice of their supercell (80 atoms): 47 s on 4 vCPUs (AMD EPYC).", "icet and the learned potential PET-OMat, search for a special quasirandom structure, and its relaxation to start DFT from (80 atoms): 43 s on 4 vCPUs (AMD EPYC).", "HSE06 single point (40 atoms, 16 k-points, spin-polarised): 2.7 min on 16 vCPUs (AMD EPYC).", "Together these used 5.4 vCPU-hours.", "Its runs, timed or not, include those on its pure end members."]}}